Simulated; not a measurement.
{"material": "amorphous Ta₇₂Si₂₈ oxide", "family": "amorphous high-κ oxides", "design": {"base": "Ta", "second": "Si", "second_percent": 28, "third": null, "third_percent": 0, "fourth": null, "fourth_percent": 0, "nitrogen": 0}, "nominal_atomic_percent": {"O": 70.24, "Si": 8.33, "Ta": 21.43}, "method": "One cell of this glass, which learned potentials quenched from the melt and DFT then relaxed. One cell's values scatter about the glass's. Springs kept the hot anions from pairing. So fast a quench leaves more disorder than a real glass has, and the composition may really crystallise or unmix. VASP then calculated the cells in r²SCAN+rVV10 at one k-point, without spin. A cell counts as relaxed if no force is over 0.15 eV/Å. A learned potential proposes how the ions follow a strain or a field, and directions in which it slides are pinned. That can leave one cell's modulus a fifth too high. The moduli are Voigt's averages, an upper bound. Neighbours are counted within 1.32 times the cation's usual distance to its three nearest anions, and their means are over the cations. The mean bond length averages each kind of bond's median. The formation energy is from the elements' crystals and molecules, whose runs had their own cutoff and k-meshes, with no correction. The electrons' responses are plain r²SCAN's. The spectrum is of independent electrons on a finer mesh, with the empty bands raised by HSE06's shift. Tauc's line is fitted where α is 30,000 to 200,000 per cm, and no gap is given where it ends well below the cells' lowest transitions. The index is at 633 nm, from ε∞ in a finite field, with that spectrum's dispersion.", "check_against_measurements": {"summary": "Against measurements on dense films and bulk glasses of oxides and oxynitrides, this method's mean error, and its root-mean-square error in a change, were: density 1% low and 5% (45 cases); Young's modulus 18% low and 21% (29 cases); index 1% high and 3% (34 cases); dielectric constant κ 3% low and 37% (76 cases); Tauc gap 13% low and 23% (31 cases, and 1 with no value). Over amorphous materials of all sorts, they were 1% high and 2% for 50 bond lengths, and 1% high and 13% for 53 coordination numbers. No formation energy or thermal conductivity was compared.", "properties": {"density": {"bar": "met", "least_change_taken_as_resolved": "12%"}, "Young's modulus": {"bar": "missed, with an error in a change of 21% (23% among films), against a bar of 11% and 64% for predicting no change", "least_change_taken_as_resolved": "26%"}, "refractive index": {"bar": "missed, with an error in a change of 4.1% among films, against a bar of 3.5% and 19% for predicting no change", "least_change_taken_as_resolved": "7%"}, "dielectric constant κ": {"bar": "missed, with an error in a change of 37% (45% among films), against a bar of 15% and 90% for predicting no change", "least_change_taken_as_resolved": "57%"}, "Tauc gap": {"bar": "missed, with an error in a change of 23%, against a bar of 9% and 39% for predicting no change", "least_change_taken_as_resolved": "26%"}, "mean bond length": {"bar": "missed, with an error in a change of 2.7% among films, against a bar of 2% and 22% for predicting no change", "least_change_taken_as_resolved": "4%"}, "mean coordination number": {"bar": "missed, with an error in a change of 13% (15% among films), against a bar of 10% and 69% for predicting no change", "least_change_taken_as_resolved": "17%"}}}, "atoms_in_the_cell": {"O": 71, "Si": 8, "Ta": 22}, "density_g_per_cm3": 5.876, "youngs_modulus_gpa": 65.253, "mean_coordination": 5.067, "mean_bond_length_angstrom": 1.874, "formation_energy_ev_per_atom": -2.99, "bulk_modulus_gpa": 48.746, "shear_modulus_gpa": 25.551, "failures": [], "structure_from_the_learned_potential": {"cubic_cell_side_angstrom": 11.544, "positions_angstrom": {"O": [[2.528, 8.311, 4.116], [3.043, 8.509, 8.633], [6.703, 10.888, 11.292], [8.797, 5.546, 2.389], [7.335, 10.113, 7.476], [8.959, 8.502, 6.293], [10.778, 6.036, 0.989], [5.205, 8.287, 7.028], [11.522, 11.136, 11.321], [5.798, 9.754, 4.771], [5.942, 1.785, 11.363], [9.959, 0.165, 1.861], [1.038, 2.196, 10.335], [11.247, 3.665, 8.517], [8.148, 6.515, 11.185], [2.611, 10.079, 6.47], [5.621, 3.361, 1.839], [11.502, 7.607, 10.155], [3.383, 3.905, 5.424], [2.139, 6.785, 1.486], [1.872, 5.809, 4.334], [4.555, 10.746, 8.094], [2.916, 11.214, 10.25], [6.663, 3.05, 6.507], [0.532, 10.54, 3.5], [9.877, 10.787, 5.29], [10.757, 3.394, 0.405], [2.972, 2.175, 3.356], [7.222, 9.405, 1.935], [10.061, 9.158, 2.89], [3.105, 10.964, 3.739], [0.366, 8.805, 0.733], [0.3, 8.818, 5.465], [9.383, 9.373, 11.444], [0.72, 0.392, 5.696], [6.739, 4.79, 3.811], [9.083, 3.086, 2.173], [7.33, 7.418, 3.97], [7.41, 8.711, 9.622], [9.201, 7.006, 8.637], [7.793, 1.612, 4.47], [10.47, 1.468, 4.023], [9.923, 9.843, 8.833], [4.818, 6.728, 9.742], [7.217, 5.403, 9.251], [9.886, 6.957, 4.475], [5.23, 5.458, 7.463], [4.196, 5.24, 3.083], [0.005, 5.141, 6.337], [5.251, 4.396, 10.939], [1.675, 11.301, 1.475], [1.199, 5.282, 10.728], [10.169, 1.736, 6.545], [2.897, 1.701, 0.662], [4.618, 7.841, 2.779], [2.663, 6.102, 7.17], [0.914, 9.943, 9.145], [5.986, 7.983, 0.098], [9.799, 4.899, 10.316], [8.85, 4.152, 7.714], [7.394, 0.845, 1.848], [6.061, 0.507, 6.169], [4.913, 0.082, 1.64], [7.592, 5.919, 6.105], [6.072, 5.849, 1.406], [3.173, 1.373, 5.848], [1.139, 2.94, 6.427], [5.261, 2.267, 4.457], [1.916, 0.68, 7.985], [7.632, 3.864, 0.14], [9.422, 4.226, 5.081]], "Si": [[1.72, 1.404, 6.571], [10.642, 0.656, 5.402], [3.706, 2.472, 4.787], [6.249, 0.514, 0.783], [6.071, 3.32, 0.275], [6.506, 1.853, 5.406], [8.712, 5.941, 9.723], [5.698, 4.8, 2.605]], "Ta": [[9.263, 4.561, 0.876], [3.227, 0.64, 2.282], [8.61, 8.793, 8.124], [10.132, 8.833, 4.823], [8.898, 1.452, 2.899], [6.135, 6.163, 11.044], [5.707, 10.26, 6.696], [1.708, 0.651, 11.199], [8.476, 5.677, 4.286], [11.19, 10.318, 1.886], [7.459, 9.194, 11.49], [4.174, 7.088, 8.017], [1.856, 9.898, 4.782], [0.62, 6.85, 0.233], [6.217, 8.653, 3.317], [1.843, 4.919, 5.987], [6.946, 4.74, 7.303], [11.101, 9.477, 10.345], [3.045, 6.743, 3.1], [0.082, 3.825, 10.307], [2.666, 10.407, 8.42], [10.352, 3.647, 6.744]]}}, "structure_relaxed_by_dft": {"cubic_cell_side_angstrom": 11.471, "positions_angstrom": {"O": [[2.698, 8.155, 4.303], [2.981, 8.451, 8.638], [6.603, 10.819, 11.207], [8.777, 5.585, 2.385], [7.132, 9.842, 7.235], [9.122, 8.585, 6.165], [10.749, 6.006, 0.957], [5.04, 8.193, 6.94], [11.358, 11.019, 11.225], [5.589, 9.75, 4.682], [5.878, 1.776, 11.303], [9.937, 0.194, 1.894], [0.907, 2.11, 10.238], [11.229, 3.666, 8.427], [8.158, 6.473, 11.109], [2.977, 10.083, 6.415], [5.633, 3.329, 1.883], [11.396, 7.51, 10.023], [3.424, 3.915, 5.444], [2.151, 6.742, 1.475], [1.834, 5.724, 4.27], [4.603, 10.672, 8.281], [2.832, 11.077, 10.286], [6.655, 3.028, 6.456], [0.459, 9.876, 3.461], [9.861, 10.79, 5.059], [10.674, 3.394, 0.438], [2.931, 2.238, 3.358], [7.127, 9.416, 1.913], [9.776, 9.066, 2.76], [2.933, 10.906, 3.693], [0.42, 8.735, 0.632], [0.421, 8.851, 5.719], [9.357, 9.348, 11.458], [0.783, 0.352, 5.561], [6.757, 4.797, 3.858], [8.897, 3.11, 2.137], [7.315, 7.445, 4.004], [7.397, 8.683, 9.548], [9.136, 6.947, 8.506], [7.787, 1.514, 4.502], [10.48, 1.615, 3.952], [9.766, 9.786, 8.739], [4.781, 6.667, 9.71], [7.148, 5.38, 9.188], [9.971, 6.974, 4.411], [5.19, 5.43, 7.393], [4.203, 5.167, 3.127], [11.452, 5.117, 6.28], [5.121, 4.374, 10.931], [1.454, 11.351, 1.575], [1.254, 5.205, 10.632], [10.146, 1.698, 6.492], [2.789, 1.709, 0.658], [4.611, 7.77, 2.709], [2.584, 6.041, 7.173], [0.874, 9.907, 9.024], [5.97, 7.907, 0.104], [9.745, 4.848, 10.216], [8.801, 4.132, 7.706], [7.335, 0.823, 1.849], [5.959, 0.501, 6.194], [4.813, 0.103, 1.653], [7.608, 5.987, 6.132], [6.089, 5.814, 1.445], [3.22, 1.374, 5.811], [1.139, 2.895, 6.325], [5.271, 2.242, 4.403], [1.918, 0.644, 7.903], [7.523, 3.933, 0.074], [9.351, 4.238, 5.058]], "Si": [[1.748, 1.371, 6.484], [10.634, 0.71, 5.279], [3.73, 2.497, 4.764], [6.163, 0.497, 0.798], [6.002, 3.305, 0.295], [6.479, 1.802, 5.397], [8.667, 5.898, 9.617], [5.721, 4.772, 2.646]], "Ta": [[9.19, 4.583, 0.862], [3.119, 0.696, 2.291], [8.507, 8.704, 7.939], [10.297, 8.865, 4.682], [8.84, 1.462, 2.886], [6.116, 6.079, 10.993], [5.436, 10.192, 6.633], [1.573, 0.621, 11.169], [8.48, 5.76, 4.282], [10.99, 10.126, 1.781], [7.409, 9.142, 11.406], [4.093, 6.999, 7.994], [1.934, 9.734, 4.86], [0.671, 6.791, 0.177], [6.162, 8.64, 3.297], [1.815, 4.869, 5.944], [6.913, 4.727, 7.239], [10.987, 9.38, 10.175], [3.061, 6.665, 3.091], [0.061, 3.806, 10.236], [2.707, 10.353, 8.444], [10.28, 3.621, 6.691]]}}, "run_times": ["melt and quench on the learned potential PET-MAD-S 1.6 (with VASP's single points, to correct its pressure), 6 runs (101 to 104 atoms): 5,160 to 9,896 s each on 4 vCPUs (AMD EPYC).", "r²SCAN+rVV10 relaxation in VASP, 6 runs (101 to 104 atoms): 388 to 2,148 s each on 16 vCPUs (AMD EPYC, Intel Xeon).", "r²SCAN response to a field in VASP, 4 runs (101 to 104 atoms): 1,765 to 2,990 s each on 16 vCPUs (AMD EPYC).", "r²SCAN+rVV10 force constants in VASP, 4 runs (101 to 104 atoms): 530 to 1,048 s each on 16 vCPUs (AMD EPYC, Intel Xeon).", "r²SCAN+rVV10 elastic constants in VASP, 6 runs (101 to 104 atoms): 1,096 to 1,418 s each on 16 vCPUs (AMD EPYC, Intel Xeon).", "HSE06 levels in VASP, 4 runs (101 to 104 atoms): 207 to 288 s each on 16 vCPUs (AMD EPYC, Intel Xeon).", "r²SCAN optical spectrum in VASP, 4 runs (101 to 104 atoms): 538 to 1,349 s each on 16 vCPUs (AMD EPYC)."]}